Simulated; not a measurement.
{"formula": "MgAgAu4Al2", "space_group": "R-3m", "property": "relaxed structure and formation energy", "method": {"name": "r²SCAN", "program": "our DFT code", "known_error": "On alloys and other crystals with few anions or none in our tests, it missed measured formation enthalpies by 0.05 eV per atom and volumes by 1.5% on average. Its competing phases and elements may have used any of our builds. Put on one zero, their energies agreed within 0.13 meV per atom in nine of ten, but about one magnetic run in fifty ended in another state."}, "notes": ["A learned potential took the relaxation's first steps, and DFT finished it. No distortion of lower symmetry was looked for, except any that an order of spins or orbitals brings, so the crystal may be unstable against one.", "The values with spin–orbit coupling rest on a further run, with no atom moved. All the others leave it out. In our tests on six compounds, our DFT code and VASP differed by 0.01 eV per atom on average in the coupling's effect on the formation energy.", "The hull is built from a list of measured and predicted phases of these elements, in the same method. Most of those were relaxed by a learned potential and then loosely by DFT, which in a few left the potential's cell as it was.", "In our tests the cohesive energies of 22 transition metals missed by 0.4 eV per atom on average, and a compound carries its elements' errors in proportion.", "The states at the Fermi level are averaged over about 0.1 eV.", "A label such as Au1 counts that element's sites, in the structure's order.", "The formation energy is relative to hcp Mg, fcc Ag, fcc Au and fcc Al.", "Our list of phases has no other structure of this formula, so none was compared."], "structure": {"cell": {"a": 4.543, "c": 22.362}, "sites": [["Mg", "3a", 0, 0, 0], ["Ag", "3b", 0, 0, 0.5], ["Au", "6c", 0, 0, 0.121], ["Au", "6c", 0, 0, 0.3712], ["Al", "6c", 0, 0, 0.248]], "relaxed_in": "r²SCAN", "before_relaxation": {"source": "a calculated one from the Alexandria database", "space_group": "R-3m", "cell": {"a": 4.577, "c": 22.714}, "sites": [["Mg", "3a", 0, 0, 0], ["Ag", "3b", 0, 0, 0.5], ["Au", "6c", 0, 0, 0.1199], ["Au", "6c", 0, 0, 0.3716], ["Al", "6c", 0, 0, 0.2476]]}}, "values": {"formation_energy_eV_per_atom": -0.345, "energy_above_hull_meV_per_atom": 49, "cohesive_energy_eV_per_atom": 3.53, "band_gap_eV": 0.0, "states_at_fermi_level_per_eV_per_atom": 0.25, "unenhanced_sommerfeld_coefficient_mJ_per_K2_per_mol_of_atoms": 0.59, "density_g_per_cm3": 12.14, "volume_Å3_per_atom": 16.65, "magnetic_order": "none", "formation_energy_with_spin_orbit_eV_per_atom": -0.355, "band_gap_with_spin_orbit_eV": 0.0, "states_at_fermi_level_with_spin_orbit_per_eV_per_atom": 0.26, "dimensions_of_bonding": 3, "is_polar": false, "nearest_neighbours_Å": {"Mg–Au": 2.71, "Au–Al": 2.74, "Ag–Au": 2.81}, "neighbours": {"Mg": "8 Au (2 at 2.71 and 6 at 2.76 Å) [cube]", "Ag": "8 Au (6 at 2.81 and 2 at 2.88 Å) and 6 Al at 3.19 Å", "Au1": "1 Mg at 2.71 Å, 4 Al (3 at 2.74 and 1 at 2.84 Å), 3 Ag at 2.81 Å and 3 Au at 3.22 Å", "Au2": "4 Al (1 at 2.75 and 3 at 2.83 Å), 3 Mg at 2.76 Å, 1 Ag at 2.88 Å and 6 Au (3 at 3.12 and 3 at 3.22 Å)", "Al": "8 Au at 2.74 to 2.84 Å and 3 Ag at 3.19 Å"}, "shortest_distances_of_other_pairs_Å": {"Mg–Al": 3.24}, "lowest_mixture_of_other_formulas": [{"formula": "MgAu2Al", "space_group": "P6_3/mmc", "share_of_atoms": 0.5, "formation_energy_eV_per_atom": -0.532, "structure_is_by_analogy": true}, {"formula": "Au7Al4", "space_group": "P2_1/m", "share_of_atoms": 0.321, "formation_energy_eV_per_atom": -0.349, "structure_is_from": "our own calculations"}, {"formula": "Ag3Au", "space_group": "Pm-3m", "share_of_atoms": 0.167, "formation_energy_eV_per_atom": -0.059, "structure_is_from": "the Materials Project"}, {"formula": "AuAl2", "space_group": "Fm-3m", "share_of_atoms": 0.013, "formation_energy_eV_per_atom": -0.483, "structure_is_from": "the Materials Project"}], "energy_above_that_mixture_meV_per_atom": 49}, "notes_on_the_results": {"notes": ["No lower state came from starting with parallel spins."]}, "run_times": {"relaxation_and_ground_state": ["The learned potential PET-MAD, first guess at the structure, which DFT may not use (8 atoms): 10 s on 4 vCPUs (Intel Xeon).", "Our DFT code, r²SCAN single point, 5 runs (8 atoms): from 8 s (256 k-points, light settings) to 18 s (864 k-points) on 4 vCPUs (AMD EPYC), summing to 59 s.", "Our DFT code, r²SCAN relaxation (8 atoms, 256 k-points, 6 steps): 18 s on 4 vCPUs (AMD EPYC).", "Our DFT code, r²SCAN relaxation (8 atoms, 864 k-points, 4 steps): 12 s on 16 vCPUs (AMD EPYC).", "Our DFT code, r²SCAN single point with band energies (8 atoms, 392 k-points, bands at 180 k-points): 9 s on 16 vCPUs (AMD EPYC).", "Our DFT code, r²SCAN single point with density of states (8 atoms, 196 k-points, 1,568-point k-mesh for the density of states): 14 s on 4 vCPUs (AMD EPYC).", "Our DFT code, r²SCAN+SOC single point with density of states (8 atoms, 196 k-points, 1,568-point k-mesh for the density of states): 29 s on 16 vCPUs (AMD EPYC).", "Together these used 20 vCPU-minutes."]}}